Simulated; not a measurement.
{"formula": "Y3CmS6", "space_group": "P2_1/m", "property": "relaxed structure and formation energy", "method": {"name": "r²SCAN", "program": "dft", "known_error": "On compounds of Pa to Cm in our tests, with or without rVV10, it missed over 50 measured formation enthalpies by 0.07 to 0.08 eV per atom and 147 volumes by 2.2% on average."}, "notes": ["DFT took every step of the relaxation. No distortion of lower symmetry was looked for, except any that an order of spins or orbitals brings, so the crystal may be unstable against one.", "The values with spin–orbit coupling rest on a further run, with no atom moved and the spins started along c. All the others leave it out. With Pa to Cm we haven't tested the coupling's effect on the formation energy against measurement, and it can differ much between functionals and between programs.", "The hull is built from a list of measured and predicted phases of these elements, in the same method. Most of those were relaxed by a learned potential and then loosely by DFT, which in a few left the potential's cell as it was.", "In our tests the cohesive energies of 22 transition metals missed by 0.4 eV per atom on average, and a compound carries its elements' errors in proportion.", "In our tests the cohesive energies of Th to Cm missed by up to 1 eV per atom.", "The density takes Cm's mass number as 247.", "A label such as Y1 counts that element's sites, in the structure's order.", "Our list of phases has no other structure of this formula, so none was compared.", "Nearly all the compounds of Cm from which the hull is built are copies of like elements' compounds, so a missing competing phase is likelier than usual.", "Curium has no stable isotope, so this crystal is radioactive.", "The gap in r²SCAN is typically 20 to 30% too narrow, by our tests.", "r²SCAN can choose the wrong magnetic order, or give one to a crystal that really has none."], "values": {"formation_energy_eV_per_atom": -2.375, "energy_above_hull_meV_per_atom": 0, "cohesive_energy_eV_per_atom": 5.76, "band_gap_eV": 1.49, "gap_is_direct": true, "least_direct_gap_eV": 1.49, "density_g_per_cm3": 4.98, "volume_Å3_per_atom": 23.57, "magnetic_order": "antiferromagnetic", "kind_of_order_is_decided_in_this_method": true, "net_moment_μB_per_formula_unit": 0.0, "formation_energy_with_spin_orbit_eV_per_atom": -2.368, "band_gap_with_spin_orbit_eV": 1.47, "dimensions_of_bonding": 3, "is_polar": false, "nearest_neighbours_Å": {"Y–S": 2.66, "Cm–S": 2.86}, "neighbours": {"Y1 and Y2": "6 S at 2.66 to 2.79 Å [YS₆ octahedron, angles 83 to 99°]", "Y3": "7 S at 2.69 to 2.95 Å", "Cm": "8 S at 2.86 to 3.04 Å", "S1 and S2": "4 Y at 2.67 to 2.90 Å", "S3": "3 Cm (2 at 2.86 and 1 at 2.92 Å) and 2 Y at 2.95 Å", "S4": "3 Y (1 at 2.73 and 2 at 2.79 Å) and 2 Cm at 3.04 Å", "S5": "3 Y (2 at 2.66 and 1 at 2.71 Å) and 1 Cm at 2.93 Å", "S6": "3 Y (2 at 2.78 and 1 at 2.86 Å) and 2 Cm at 3.01 Å"}, "shortest_distances_of_other_pairs_Å": {"Y–Cm": 3.92, "Y–Y": 3.97, "Cm–Cm": 3.97}, "lowest_mixture_of_other_formulas": [{"formula": "Y2S3", "space_group": "Ia-3", "share_of_atoms": 0.75, "formation_energy_eV_per_atom": -2.408, "structure_is_by_analogy": true}, {"formula": "Cm2S3", "space_group": "Pnma", "share_of_atoms": 0.25, "formation_energy_eV_per_atom": -2.266, "structure_is_by_analogy": true}], "energy_above_that_mixture_meV_per_atom": -2}, "structure": {"cell": {"a": 11.057, "b": 3.974, "c": 11.326, "beta": 108.68}, "sites": [["Y", "2e", 0.0634, 0.25, 0.1679], ["Y", "2e", 0.3387, 0.25, 0.9148], ["Y", "2e", 0.8186, 0.25, 0.4972], ["Cm", "2e", 0.4533, 0.25, 0.3077], ["S", "2e", 0.0229, 0.25, 0.388], ["S", "2e", 0.1032, 0.25, 0.9388], ["S", "2e", 0.3866, 0.25, 0.5375], ["S", "2e", 0.5818, 0.25, 0.904], ["S", "2e", 0.6933, 0.25, 0.2491], ["S", "2e", 0.7597, 0.25, 0.7254]], "relaxed_in": "r²SCAN", "before_relaxation": {"source": "a guess, made by putting other elements into another crystal's structure, with its cell estimated from like compounds, by learned potentials and a fit to DFT's volumes", "space_group": "P2_1/m", "cell": {"a": 11.052, "b": 3.974, "c": 11.315, "beta": 108.59}, "sites": [["Y", "2e", 0.0644, 0.25, 0.1679], ["Y", "2e", 0.3392, 0.25, 0.9154], ["Y", "2e", 0.8186, 0.25, 0.4963], ["Cm", "2e", 0.4524, 0.25, 0.3072], ["S", "2e", 0.0233, 0.25, 0.3879], ["S", "2e", 0.1026, 0.25, 0.9374], ["S", "2e", 0.3861, 0.25, 0.5393], ["S", "2e", 0.582, 0.25, 0.903], ["S", "2e", 0.6927, 0.25, 0.248], ["S", "2e", 0.7583, 0.25, 0.7253]]}}, "notes_on_the_results": {"notes": ["Through its 6 S, Y1 shares edges with 6 Y and 1 Cm, and corners with 4 Y (Y–S–Y 120 to 142°) and 2 Cm. Through its 6 S, Y2 shares edges with 4 Y and 3 Cm, and corners with 5 Y (Y–S–Y 120 to 129°) and 2 Cm. Through its 7 S, Y3 shares a face with 1 Cm, edges with 6 Y and 2 Cm, and corners with 3 Y and 2 Cm. Through its 8 S, Cm shares faces with 1 Y and 2 Cm, edges with 6 Y and 2 Cm, and corners with 6 Y.", "The formation energy is relative to hcp Y (ferromagnetic in r²SCAN, unlike the real metal; the moments lower that metal by about 40 meV per Y atom), antiferromagnetic distorted double hcp Cm and orthorhombic S₈.", "The Y₂S₃ in the mixture lies 9 meV per atom below a measured form, which is in space group P2_1/m (COD 4030479).", "The relaxed crystal is itself among the listed phases, one built by analogy with a form of CeY₃S₆.", "The band gap is direct, at Γ."]}, "run_times": {"relaxation_and_ground_state": ["r²SCAN single point, 5 runs (20 atoms, spin-polarised): from 40 s (16 k-points, light settings) to 1.7 min (20 k-points) on 4 vCPUs (Intel Xeon), summing to 5.0 min.", "r²SCAN single point, 9 runs (spin-polarised): from 10 s (40 atoms, 8 k-points, light settings) to 75 s (20 atoms, 90 k-points) on 16 vCPUs, summing to 4.9 min.", "r²SCAN relaxation (20 atoms, 20 k-points, spin-polarised, 5 steps): 68 s on 16 vCPUs (Intel Xeon).", "r²SCAN single point with band energies, 3 runs (20 atoms, spin-polarised): from 56 s (16 k-points, bands at 12 k-points) to 2.3 min (90 k-points, bands at 57 k-points) on 16 vCPUs (Intel Xeon), summing to 4.7 min.", "r²SCAN+SOC single point with band energies (20 atoms, 16 k-points, bands at 12 k-points): 3.3 min on 16 vCPUs (Intel Xeon).", "Together these used 4.1 vCPU-hours."]}}